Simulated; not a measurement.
{"formula": "KAsO2", "space_group": "Pbcm", "property": "Seebeck coefficient against doping and temperature", "of": {"carriers": "electrons"}, "method": {"name": "Boltzmann equation at a constant relaxation time, on HSE06's bands with spin–orbit coupling, as our own script fitted them to its levels and r²SCAN's", "program": "The DFT code and BoltzTraP2 26.3.1", "known_error": "In our only tests with gaps over 1 eV in r²SCAN, on three oxides and TiCoSb, whose gaps reach 2.2 eV, it fell short of all 14 measured coefficients, typically by a third."}, "notes": ["BoltzTraP2 interpolated the bands from 244 k-points that symmetry leaves distinct, and misses further points near the edges by about 2 meV.", "Each mass is that of one parabolic band with as many electrons and the same conductivity or Seebeck coefficient.", "The values without an axis are for grains of all orientations side by side.", "While one sign of carrier conducts, the coefficient depends on how the relaxation time changes with energy, and not on its length. The second set of values has scattering in proportion to the density of states, which in doped crystals missed measurements by more, nearly always falling short, and sometimes had the wrong sign.", "Doping only moves the Fermi level in the static crystal's bands, which is crude at 10²¹ per cm³. Phonon drag and polarons are left out, and whether the crystal can be so doped or so heated isn't calculated.", "The remaining notes are on the crystal's structure and ground state.", "The gap in r²SCAN is typically 20 to 30% too narrow, by our tests."], "caution": "Some of these results are doubtful; see the notes after them.", "values": {"net_doping_per_cm3": [1e+18, 1e+19, 1e+20, 1e+21], "seebeck_coefficient_microvolt_per_K": {"300 K": [-704, -506, -311, -135], "600 K": [-787, -589, -391, -198], "900 K": [-826, -627, -429, -232]}, "seebeck_coefficient_with_scattering_by_density_of_states_microvolt_per_K": {"300 K": [-627, -429, -239, -86], "600 K": [-739, -541, -345, -166], "900 K": [-808, -609, -412, -226]}, "seebeck_coefficient_by_axis_microvolt_per_K": {"a": {"300 K": [-663, -465, -269, -88], "600 K": [-730, -531, -333, -137], "900 K": [-762, -563, -365, -165]}, "b": {"300 K": [-706, -508, -313, -140], "600 K": [-789, -591, -393, -199], "900 K": [-823, -624, -426, -228]}, "c": {"300 K": [-717, -519, -324, -142], "600 K": [-798, -600, -402, -209], "900 K": [-838, -639, -441, -244]}}, "conductivity_over_relaxation_time_1e18_per_ohm_m_s": {"300 K": [0.013, 0.13, 1.3, 12], "600 K": [0.011, 0.11, 1.1, 10], "900 K": [0.0093, 0.093, 0.92, 8.9]}, "conductivity_over_relaxation_time_by_axis_1e18_per_ohm_m_s": {"a": {"300 K": [0.0065, 0.065, 0.63, 4.5], "600 K": [0.0037, 0.037, 0.36, 2.9], "900 K": [0.0024, 0.024, 0.24, 2.0]}, "b": {"300 K": [0.014, 0.14, 1.3, 13], "600 K": [0.012, 0.12, 1.2, 11], "900 K": [0.01, 0.1, 1.0, 9.7]}, "c": {"300 K": [0.018, 0.18, 1.8, 18], "600 K": [0.017, 0.17, 1.7, 16], "900 K": [0.015, 0.15, 1.5, 15]}}, "fermi_level_above_the_conduction_band_bottom_eV": {"300 K": [-0.14, -0.08, -0.02, 0.06], "600 K": [-0.35, -0.23, -0.11, 0.03], "900 K": [-0.57, -0.39, -0.21, -0.02]}, "conductivity_mass_in_electron_masses": {"300 K": [2.2, 2.2, 2.2, 2.4], "600 K": [2.6, 2.6, 2.6, 2.8], "900 K": [3.0, 3.0, 3.0, 3.2]}, "seebeck_mass_in_electron_masses": {"300 K": [5.1, 5.1, 5.1, 5.2], "600 K": [4.9, 4.9, 4.9, 4.7], "900 K": [4.4, 4.4, 4.4, 4.2]}, "highest_power_factor_over_relaxation_time_1e10_W_per_m_K2_s": {"300 K": 22, "600 K": 40, "900 K": 48}, "doping_at_that_power_factor_per_cm3": {"300 K": 8e+20, "600 K": 1e+21, "900 K": 1e+21}, "seebeck_coefficient_at_that_power_factor_microvolt_per_K": {"300 K": -148, "600 K": -198, "900 K": -232}, "gap_of_these_bands_eV": 5.13}, "structure": {"cell": {"a": 7.189, "b": 7.434, "c": 5.393}, "sites": [["K", "4d", 0.1351, 0.0947, 0.25], ["As", "4d", 0.3535, 0.6245, 0.25], ["O", "4c", 0.765, 0.25, 0], ["O", "4d", 0.2133, 0.4423, 0.25]], "relaxed_in": "r²SCAN", "starting_structure": "a measured one from the Crystallography Open Database"}, "ground_state": {"method": "r²SCAN", "program": "dft", "energy_above_hull_meV_per_atom": 0, "magnetic_order": "none"}, "notes_on_the_results": {"notes": ["The bands are r²SCAN's, corrected by a fit to HSE06's own levels at 38 k-points. Near the edges the fit misses a point that is left out of it by about 6 meV, on average.", "The bands have a gap of 5.13 eV, against a gap of 4.25 eV in r²SCAN with spin–orbit coupling.", "Within 0.3 eV of their bottom, the conduction bands have minima at the zone-boundary point k = (0.5, 0, 0) (one valley), at a point near k = (0, 0, 0.43) (2 valleys, 0.01 eV higher) and at a point near k = (0.5, 0.5, 0.22) (2 valleys, 0.19 eV higher). Here k is in the reciprocal axes of the conventional cell. Valleys with a barrier of under 15 meV between them count as one.", "The highest power factor is sought among the dopings of 10¹⁷ to 10²¹ per cm³ that give the coefficient the carriers' own sign, and leave the Fermi level within 0.5 eV of the gap. At 600 and 900 K it is still rising at one of those limits."]}, "run_times": {"this_property": ["r²SCAN+SOC single point with band energies, 7 runs (16 atoms, 54 k-points): from 14 s (bands at 36 k-points) to 42 s (bands at 90 k-points) on 16 vCPUs (AMD EPYC), summing to 2.9 min.", "Gaussian-process model of a hybrid's correction to the bands, 3 runs: 2 s each on 4 vCPUs, summing to 6 s.", "HSE06+SOC single point with band energies, 4 runs (16 atoms, 3×3×3 k-mesh, light settings): from 52 s (bands at 6 k-points) to 72 s (bands at 9 k-points) on 32 vCPUs (AMD EPYC), summing to 4.2 min.", "BoltzTraP2, band interpolation and Boltzmann transport (16 atoms, 11 bands, 244 irreducible k-points): 4 s on 4 vCPUs (Intel Xeon).", "BoltzTraP2, band interpolation and search for valleys (16 atoms, 11 bands, 244 irreducible k-points): 2 s on 4 vCPUs (Intel Xeon).", "Together these used 3.0 vCPU-hours."]}}